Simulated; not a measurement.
{"formula": "MnPd3In2", "space_group": "P4/mmm", "property": "magnetic ground state among collinear orders", "method": {"name": "r²SCAN", "program": "dft", "known_error": "On metals of V to Ni other than oxides and halides in our tests, it told rightly whether a magnet has a net moment or is an antiferromagnet in 82 of 96, made strong magnets' net moments 14% too large on average, and gave moments to 13 of 22 that have no magnetic order. Its competing phases and elements may have used any of our builds. Put on one zero, their energies agreed within 0.13 meV per atom in nine of ten, but about one magnetic run in fifty ended in another state."}, "notes": ["The moments are spins alone, and a site's is that within a sphere whose radius is about 0.4 of its atom's shortest bond.", "A label such as Pd2 counts that element's sites, in the structure's order.", "Plain r²SCAN's moments in the antiferromagnetic metals that we tested were about right where the measured ones are large, but 1 to 2 μB too high where those are about 2 μB or less. Plain r²SCAN also gives moments, small or large, to many metals that have no magnetic order."], "caution": "Some of these results are doubtful; see the notes after them.", "values": {"magnetic_order": "antiferromagnetic", "kind_of_order_is_decided_in_this_method": true, "net_moment_μB_per_formula_unit": 0.0, "site_moments_μB": {"Mn": [4.17, -4.17], "Pd2": [0.11, -0.11]}, "list_of_orders": [{"order": "the ground state's order (spins opposed in none of the Mn–Mn pairs at 3.22 Å, none at 4.56 Å and all at 9.60 Å)", "energy_meV_per_magnetic_atom": -11.3}, {"order": "parallel spins", "energy_meV_per_magnetic_atom": 0}, {"order": "spins opposed in half of the Mn–Mn pairs at 3.22 Å, all at 4.56 Å and none at 9.60 Å", "energy_meV_per_magnetic_atom": 2.6}, {"order": "spins opposed in half of the Mn–Mn pairs at 3.22 Å, half at 4.56 Å and none at 9.60 Å", "energy_meV_per_magnetic_atom": 19.4}, {"order": "spins opposed in all of the Mn–Mn pairs at 3.22 Å, none at 4.56 Å and all at 9.60 Å", "energy_meV_per_magnetic_atom": 46}]}, "structure": {"cell": {"a": 3.236, "c": 9.528}, "sites": [["Mn", "1a", 0, 0, 0], ["Pd", "1d", 0.5, 0.5, 0.5], ["Pd", "2h", 0.5, 0.5, 0.1557], ["In", "2g", 0, 0, 0.3256]], "relaxed_in": "r²SCAN", "starting_structure": "a calculated one from the Alexandria database"}, "ground_state": {"method": "r²SCAN", "program": "dft", "energy_above_hull_meV_per_atom": 27}, "notes_on_the_results": {"notes": ["By their coarse meshes of k-points, the list's energies can be several meV off.", "Spins are parallel out to 9.15 Å, and opposed in all of the Mn–Mn pairs at 9.53 Å and in none at 9.71 Å. The spins form alternating (001) layers, 9.5 Å apart.", "This is the lowest state found from seven collinear starts. The list's distances and energies, per Mn, are from rougher runs with fewer k-points, on the structure relaxed from parallel spins. With the two compared states relaxed and with the full k-points, this state lies 5.4 meV per Mn below parallel spins. The list leaves out further states, from +20 up."]}}